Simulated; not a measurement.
{"formula": "SrMoAsO6", "space_group": "P312", "property": "altermagnetism and spin splitting", "method": {"name": "r²SCAN+U (U = 2.7 eV on Mo)", "program": "dft", "known_error": "Its classing of a given order agreed with a second analysis for all 137 antiferromagnets in our tests, so it is as sure as the calculated order and structure."}, "notes": ["These values belong to the calculated collinear order, which may well not be the real one, and another order would have others.", "The remaining notes are on the crystal's structure and ground state.", "The gap in r²SCAN+U may be too narrow, but a U on Mo or W can also open a gap in a crystal that is really a metal.", "r²SCAN+U can choose the wrong magnetic order, or give one to a crystal that really has none.", "A U can give moments to a compound with one d electron that really has none, as it does the metal SrVO₃, and VO₂, whose ions really pair."], "structure": {"cell": {"a": 5.12, "c": 5.314}, "sites": [["Sr", "1a", 0, 0, 0], ["Mo", "1d", "1/3", "2/3", 0.5], ["As", "1f", "2/3", "1/3", 0.5], ["O", "6l", 0.4003, 0.0184, 0.3007]], "relaxed_in": "r²SCAN+U (U = 2.7 eV on Mo)", "starting_structure": "a calculated one from the Alexandria database"}, "values": {"is_altermagnet": false, "largest_spin_moment_within_a_sphere_μB": 0.55}, "ground_state": {"method": "r²SCAN+U", "program": "dft", "energy_above_hull_meV_per_atom": 72, "magnetic_order": "antiferromagnetic"}, "notes_on_the_results": {"notes": ["In the calculated order, spins are opposed in 2/3 of the Mo–Mo pairs at 5.12 Å and in all at 5.31 Å. The real crystal's pattern can be another.", "It isn't an altermagnet, since a translation takes one spin's atoms to the other's, which makes the two spins' bands the same at every k-point. None of the orders that were searched is one."]}}